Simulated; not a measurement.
{"formula": "Sr2YMn2AlO7", "space_group": "Ima2", "property": "effective masses", "method": {"name": "r²SCAN+U without spin–orbit coupling or phonons, as the bare bands' conductivity masses, averaged over each edge's carriers at 300 K", "program": "The DFT code and BoltzTraP2 26.3.1"}, "notes": ["A carrier's mass is the harmonic mean over directions.", "The distance to the next band is the least at one k-point, among the states within 0.1 eV of the edge.", "The moments are held in their order, which a real crystal may have lost at 300 K. Another order, even of nearly the same energy, can halve or double a heavy mass.", "Values are capped at 50 mₑ. A heavier mass is only rough, and the interpolation's noise can make it far too light.", "These masses can depend strongly on the U, and with the same U two codes differed by a quarter in one of our tests. Real carriers in such a crystal may hop as small polarons, which are left out.", "The remaining notes are on the crystal's structure and ground state.", "In our tests on oxides of divalent Mn or Ni, the gap in r²SCAN with a U was mostly too narrow, by up to 1.8 eV.", "r²SCAN+U can choose the wrong magnetic order, or give one to a crystal that really has none."], "caution": "Some of these results are doubtful; see the notes after them.", "structure": {"cell": {"a": 21.863, "b": 5.818, "c": 5.625}, "sites": [["Sr", "8c", 0.1553, 0.0245, 0], ["Y", "4a", 0, 0, -0.0101], ["Mn", "8c", 0.0827, 0.502, 0.002], ["Al", "4b", 0.25, 0.5773, 0.9764], ["O", "4b", 0.25, 0.6821, 0.6758], ["O", "8c", 0.0634, 0.2081, 0.2146], ["O", "8c", 0.0729, 0.7006, 0.3021], ["O", "8c", 0.1805, 0.064, 0.5177]], "relaxed_in": "r²SCAN+U (U = 1.7 eV on Mn)", "starting_structure": "a calculated one from the Materials Project"}, "values": {"electron_mass_mₑ": 0.6, "electron_masses_by_direction_mₑ": {"along c": 0.51, "along b": 0.54, "along a": 0.85}, "electron_density_of_states_mass_mₑ": 0.6, "effective_density_of_conduction_states_at_300_K_per_cm3": 1.2e+19, "distance_to_the_next_conduction_band_of_its_spin_eV": 0.0, "hole_mass_mₑ": 4.3, "hole_masses_by_direction_mₑ": {"along c": 2.8, "along b": 3.0, "along a": "over 50"}, "hole_density_of_states_mass_mₑ": 11, "effective_density_of_valence_states_at_300_K_per_cm3": 9.7e+20, "distance_to_the_next_valence_band_of_its_spin_eV": 0.0}, "ground_state": {"method": "r²SCAN+U", "program": "dft", "energy_above_hull_meV_per_atom": 49, "magnetic_order": "antiferromagnetic"}, "notes_on_the_results": {"notes": ["Holes: 2.78 mₑ along c, 2.98 along b and over 860 along a, with a harmonic mean of 4.31. Their density-of-states mass, with all bands and valleys, is 11.4 mₑ. Two bands of one spin meet at the edge, to within 5 meV.", "The magnetic cell is twice as large as the crystal's primitive cell. That folds the bands, so the next band can be the same one, brought from another wavevector."], "on_the_method": {"known_error": "We have no test on magnets or on bands as narrow as its holes', whose masses depend strongly on the functional and the U, and whose real carriers often hop as small polarons."}}, "run_times": {"this_property": ["r²SCAN+U single point with band energies, 7 runs (52 atoms, 60 k-points, spin-polarised): from 63 s (bands at 1 k-point) to 15 min (bands at 320 k-points) on 16 vCPUs (AMD EPYC), summing to 44 min.", "BoltzTraP2, band interpolation and Boltzmann transport (52 atoms, 12 bands, 388 irreducible k-points): 10 s on 4 vCPUs (AMD EPYC).", "Together these used 12 vCPU-hours."]}}